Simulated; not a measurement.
{"formula": "ZrTa5Mo6", "space_group": "Immm", "property": "relaxed structure and formation energy", "method": {"name": "r²SCAN", "program": "dft", "known_error": "On alloys and other crystals with few anions or none in our tests, it missed measured formation enthalpies by 0.05 eV per atom and volumes by 1.5% on average. Its competing phases and elements may have used any of our builds. Put on one zero, their energies agreed within 0.13 meV per atom in nine of ten, but about one magnetic run in fifty ended in another state."}, "notes": ["A learned potential took the relaxation's first steps, and DFT finished it. No distortion of lower symmetry was looked for, except any that an order of spins or orbitals brings, so the crystal may be unstable against one.", "The values with spin–orbit coupling rest on a further run, with no atom moved. All the others leave it out.", "The hull is built from a list of measured and predicted phases of these elements, in the same method. Most of those were relaxed by a learned potential and then loosely by DFT, which in a few left the potential's cell as it was.", "In our tests the cohesive energies of 22 transition metals missed by 0.4 eV per atom on average, and a compound carries its elements' errors in proportion.", "The states at the Fermi level are averaged over about 0.1 eV.", "A label such as Ta1 counts that element's sites, in the structure's order.", "The formation energy is relative to ω-Zr (lower in r²SCAN than its usual form), bcc Ta and bcc Mo.", "Our list of phases has no other structure of this formula, so none was compared."], "values": {"formation_energy_eV_per_atom": -0.136, "energy_above_hull_meV_per_atom": 46, "cohesive_energy_eV_per_atom": 6.74, "band_gap_eV": 0.0, "states_at_fermi_level_per_eV_per_atom": 0.8, "unenhanced_sommerfeld_coefficient_mJ_per_K2_per_mol_of_atoms": 1.89, "density_g_per_cm3": 12.87, "volume_Å3_per_atom": 16.9, "magnetic_order": "none", "formation_energy_with_spin_orbit_eV_per_atom": -0.143, "band_gap_with_spin_orbit_eV": 0.0, "states_at_fermi_level_with_spin_orbit_per_eV_per_atom": 0.8, "dimensions_of_bonding": 3, "is_polar": false, "nearest_neighbours_Å": {"Ta–Mo": 2.75, "Zr–Mo": 2.82}, "neighbours": {"Zr": "8 Mo (4 at 2.82 and 4 at 2.83 Å) and 6 Ta (2 at 3.23 and 4 at 3.25 Å)", "Ta1": "8 Mo (4 at 2.78 and 4 at 2.81 Å), 4 Ta at 3.23 Å and 2 Zr at 3.23 Å", "Ta2": "8 Mo (2 at 2.78 and 6 at 2.79 Å) and 6 Ta (2 at 3.22 and 4 at 3.23 Å)", "Ta3": "8 Mo (2 at 2.75, 4 at 2.81 and 2 at 2.83 Å), 4 Ta (2 at 3.22 and 2 at 3.23 Å) and 2 Zr at 3.25 Å", "Mo1": "6 Ta (4 at 2.78 and 2 at 2.83 Å), 2 Zr at 2.82 Å and 6 Mo (1 at 3.17, 4 at 3.25 and 1 at 3.30 Å)", "Mo2": "7 Ta (1 at 2.75, 3 at 2.79 and 3 at 2.81 Å), 1 Zr at 2.83 Å and 6 Mo (3 at 3.20, 2 at 3.25 and 1 at 3.27 Å)"}, "lowest_mixture_of_other_formulas": [{"formula": "TaMo", "space_group": "Pm-3m", "share_of_atoms": 0.75, "formation_energy_eV_per_atom": -0.199, "structure_is_from": "OQMD"}, {"formula": "Zr2TaMo3", "space_group": "R-3m", "share_of_atoms": 0.25, "formation_energy_eV_per_atom": -0.134, "structure_is_by_analogy": true}], "energy_above_that_mixture_meV_per_atom": 46}, "structure": {"cell": {"a": 4.57, "b": 6.469, "c": 13.719}, "sites": [["Zr", "2a", 0, 0, 0], ["Ta", "2d", 0.5, 0, 0.5], ["Ta", "4i", 0, 0, 0.3333], ["Ta", "4j", 0.5, 0, 0.168], ["Mo", "4h", 0, 0.2451, 0.5], ["Mo", "8l", 0, 0.2524, 0.1686]], "relaxed_in": "r²SCAN", "before_relaxation": {"source": "a calculated one from the Alexandria database", "space_group": "Immm", "cell": {"a": 4.608, "b": 6.494, "c": 13.734}, "sites": [["Zr", "2a", 0, 0, 0], ["Ta", "2d", 0.5, 0, 0.5], ["Ta", "4i", 0, 0, 0.3331], ["Ta", "4j", 0.5, 0, 0.1677], ["Mo", "4h", 0, 0.2449, 0.5], ["Mo", "8l", 0, 0.2525, 0.1687]]}}, "notes_on_the_results": {"notes": ["No lower state came from starting with parallel or opposed spins."]}, "run_times": {"relaxation_and_ground_state": ["The learned potential PET-MAD, first guess at the structure, which DFT may not use (12 atoms): 13 s on 4 vCPUs (AMD EPYC).", "r²SCAN single point, 8 runs (12 atoms): from 9 s (160 k-points, light settings) to 25 s (160 k-points, spin-polarised, light settings) on 4 vCPUs (AMD EPYC), summing to 2.4 min.", "r²SCAN single point, 3 runs: from 11 s (12 atoms, 160 k-points, spin-polarised, light settings) to 18 s (24 atoms, 80 k-points, spin-polarised, light settings) on 16 vCPUs (AMD EPYC), summing to 41 s.", "r²SCAN relaxation, 2 runs (12 atoms): 11 s (192 k-points, 5 steps) and 13 s (480 k-points, 4 steps) on 16 vCPUs (AMD EPYC).", "r²SCAN single point with band energies (12 atoms, 240 k-points, bands at 194 k-points): 22 s on 16 vCPUs (AMD EPYC).", "r²SCAN single point with density of states (12 atoms, 135 k-points, 1,080-point k-mesh for the density of states): 11 s on 16 vCPUs (AMD EPYC).", "r²SCAN+SOC single point with density of states (12 atoms, 135 k-points, 1,080-point k-mesh for the density of states): 35 s on 16 vCPUs (AMD EPYC).", "Together these used 46 vCPU-minutes."]}}